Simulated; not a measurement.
{"formula": "KMgIrH6", "space_group": "P312", "property": "spin–orbit splittings at the band edges", "method": {"name": "r²SCAN with spin–orbit coupling", "program": "dft", "known_error": "In our tests on 11 semiconductors with no atom heavier than tellurium, r²SCAN's split-off energies were typically 5% under the measured ones (in Carrier and Wei, arXiv:cond-mat/0403409), while its gaps are usually too narrow, and its spin splittings have had only one test against measurement (Sakano et al., arXiv:1205.3005)."}, "notes": ["The bands, and so the gap, were made self-consistent with spin–orbit coupling, with no atom moved.", "Coordinates of k are in the reciprocal axes of the conventional cell.", "The remaining notes are on the crystal's structure and ground state.", "The gap in r²SCAN is typically 20 to 30% too narrow, by our tests.", "With spin–orbit coupling a gap in r²SCAN is usually too narrow, so it needn't be nearer the real one than the gap without."], "structure": {"cell": {"a": 4.764, "c": 5.791}, "sites": [["K", "1a", 0, 0, 0], ["Mg", "1d", "1/3", "2/3", 0.5], ["Ir", "1f", "2/3", "1/3", 0.5], ["H", "6l", 0.3876, 0.0612, 0.6756]], "relaxed_in": "r²SCAN", "starting_structure": "a calculated one from the Alexandria database"}, "values": {"r²SCAN_gap_without_the_coupling_eV": 3.7, "r²SCAN_gap_with_the_coupling_eV": 3.31, "valence_top_at": "near k = (0.67, −0.33, 0.25)", "conduction_bottom_at": "near k = (0.67, −0.33, 0.42)", "valence_spin_splitting_meV": 130, "conduction_spin_splitting_meV": 84}, "ground_state": {"method": "r²SCAN", "program": "dft", "energy_above_hull_meV_per_atom": 0, "magnetic_order": "none"}, "notes_on_the_results": {"notes": ["Without the coupling, neither edge is a threefold level that lies clear of the other bands, so no split-off energy is given.", "Spins at the valence edge: the band's two branches lie 133 meV apart, with their spins along [0 0 1]. The edge is a valley away from the k-points at which time reversal makes them meet, so it has no linear coefficient. Of such points the band comes nearest to the edge at L, 152 meV lower, near which its branches part by 2αk, with α of 0.28 eV Å roughly along [0 1 0] and next to nothing across it.", "Spins at the conduction edge: the band's two branches lie 84 meV apart, with their spins along [0 0 1]. The edge is a valley away from the k-points at which time reversal makes them meet, so it has no linear coefficient. Of such points the band comes nearest to the edge at L, 217 meV higher, near which its branches part by 2αk, with α of 0.17 eV Å roughly along [0 3 −1], 0.10 along [2 1 0], and next to nothing at right angles to both."]}, "run_times": {"this_property": ["r²SCAN+SOC single point with band energies (9 atoms, 81 k-points, with a search for the band edges over many further k-points): 7 s on 16 vCPUs (Intel Xeon)."]}}